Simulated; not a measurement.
{"title": "Diffusion of Ag through RhAl, by Rh vacancies", "series": ["Ag in intermetallic compounds, on a host atom's site", "Guests in RhAl, on the Rh site"], "method": "Plane-wave PAW DFT in our DFT code, in a neutral periodic cell of the ideal crystal, of fixed size, at 0 K, with no zero-point energy or spin–orbit coupling. The learned potential PET-OMat-S 1.0 proposed starting structures, and gives none of the values. r²SCAN relaxed them with quicker settings: a 2×2×2 k-mesh, a smearing of 0.2 eV, coarser grids, larger cores for a host's late metals, and plane waves that fade out around 390 eV. r²SCAN's energies are single points at those structures, on a 8×8×8 mesh (interpolated from a coarser one) with that cutoff at 450 eV and a search for lower electronic and magnetic states, and are extrapolated from a smearing of 0.1 eV to none. PBEsol, RPBE and optB86b-vdW gave single points on the coarse mesh, with spin only where r²SCAN has moments and with those structures stretched to each one's own lattice, and take r²SCAN's correction for the mesh.", "search": "The potential found 6 forms and tried 38 paths between them. r²SCAN then made 7 relaxations, screened the saddles that could matter by single points, and made 3 climbing-image elastic bands, from bent starts. No saddle's vibrations were calculated. The search allows one vacancy, within 5.4 Å of the guest, and at most one host atom on a wrong site, so it leaves out clusters of vacancies. This is diffusion through the perfect lattice, while in a real film grain boundaries are often much faster.", "definitions": "The migration barrier is the highest saddle of the lowest path found on which the guest can travel without end, over the defect's lowest form. The pair has to travel as a whole, so the vacancy must also get round the guest, or leave it and come back. A binding energy is positive where the two attract. The activation energies are the highest saddle over the lone guest on its site, with and without the cost of making the vacancy, and hold at low temperature while few guests are paired. But where a vacancy costs less than the binding energy, most guests on these sites are paired in equilibrium, so the one with equilibrium vacancies counts from the pair, and equals the migration barrier. Clusters aren't allowed for. A guest that prefers another sort of site has to pay that difference too. A removed host atom goes to a reservoir at either of two limits. Each is where the host meets that pure element (face-centred cubic Rh; face-centred cubic Al) or, if that comes first, where the other element's vacancies cost nothing. Each method has its own limits, which are named as in r²SCAN. These are outer bounds, which ignore antisites, the host's other compounds and any that the guest would form. A relaxation volume is by how much the defect would swell a free crystal, and directions are on the conventional cell's three axes.", "known_errors": "Against measurements, the main method's activation energies with equilibrium vacancies, taken at a pure element's chemical potential or midway between the two and not at these records' narrower limits, were 51% off on average (2.25 eV, and at worst 101% too high, for Mo in MoSi₂) for 10 cases in TiC, ZrC, NbC, NiAl, MoSi₂, TiSi₂, CoSi₂ and TiN, and 9 were too high. That misses our mark for the values. The other functionals erred alike. The cell's size and the search's limits explain a part. The rest, which wasn't tested, is probably that real samples are off stoichiometry, and diffuse by clusters of defects or along boundaries. So diffusion in a real film may be many decades faster. The barrier wasn't checked apart from the other terms. In tests, a final mesh 1.6 times as dense moved 9 barriers by 0.01 eV on average (0.4% of their size, and 0.03 eV at most), and 21 vacancies' formation energies by 0.03 eV on average (1.4% of their size, and 0.13 eV at most). Cells of twice the size moved 14 barriers by 0.09 eV on average (3.0% of their size, and 0.39 eV at most), and 12 vacancies' formation energies by 0.07 eV on average (2.3% of their size, and 0.29 eV at most). VASP in our DFT code's place moved 7 barriers by 0.01 eV on average (0.3% of their size, and 0.02 eV at most), and 4 vacancies' formation energies by 0.01 eV on average (0.3% of their size, and 0.02 eV at most). The search can miss a lower path or form. Of 53 routes that a test searched again, twice as hard and with other potentials, 4 ended with a saddle or a resting form over 0.1 eV lower, and 2 with one that much higher, by up to 23% of the barrier. Binding energies are less sure in proportion. The denser mesh moved 7 of them by 0.03 eV on average (9% of their size, and 0.06 eV at most), and the larger cells moved 10 by 0.04 eV (10%, and 0.14 eV at most).", "doubts": ["Some of these results are doubtful; see the notes after them."], "host": {"name": "RhAl", "structure": "CsCl type", "space_group": "Pm-3m (221)", "r²SCAN lattice constants, Å": [2.979, 2.979, 2.979], "r²SCAN bulk modulus, GPa": 213, "supercell": "108 sites, at least 12.64 Å from their images", "formation energy, eV per atom": {"r²SCAN": -1.16, "PBEsol": -1.09, "RPBE": -1.06, "optB86b-vdW": -1.07}, "r²SCAN mean Bader charges, e": {"Rh": -2.15, "Al": 2.15}, "r²SCAN chemical potentials, in eV from the pure elements'": {"Rh-rich (where Al vacancies cost nothing)": {"Rh": -0.2, "Al": -2.13}, "Al-rich (where Rh vacancies cost nothing)": {"Rh": -1.98, "Al": -0.34}}}, "values": {"migration barrier, eV": {"r²SCAN": 3.5, "PBEsol": 3.45, "RPBE": 3.09, "optB86b-vdW": 3.27}, "vacancy's formation energy, eV": {"against pure Rh": {"r²SCAN": 1.98, "PBEsol": 1.94, "RPBE": 1.82, "optB86b-vdW": 1.85}, "Rh-rich (where Al vacancies cost nothing)": {"r²SCAN": 1.78, "PBEsol": 1.94, "RPBE": 1.59, "optB86b-vdW": 1.73}, "Al-rich (where Rh vacancies cost nothing)": {"r²SCAN": 0.0, "PBEsol": 0.0, "RPBE": 0.0, "optB86b-vdW": 0.0}}, "activation energy with equilibrium vacancies, eV": {"Rh-rich (where Al vacancies cost nothing)": {"r²SCAN": 5.12, "PBEsol": 5.23, "RPBE": 4.53, "optB86b-vdW": 4.84}, "Al-rich (where Rh vacancies cost nothing)": {"r²SCAN": 3.5, "PBEsol": 3.45, "RPBE": 3.09, "optB86b-vdW": 3.27}}, "binding energy of the lowest pair, eV": {"r²SCAN": 0.16, "PBEsol": 0.16, "RPBE": 0.15, "optB86b-vdW": 0.15}, "activation energy at a fixed concentration of vacancies, eV": {"r²SCAN": 3.34, "PBEsol": 3.29, "RPBE": 2.94, "optB86b-vdW": 3.11}, "r²SCAN binding energy of a pair 5.16 Å apart, partly with the quicker settings, eV": 0.13, "the path's highest hop that moves the guest": {"in which": "the guest moves 3.03 Å", "its top over the lowest pair, eV": {"r²SCAN": 2.3, "PBEsol": 2.3, "RPBE": 2.0, "optB86b-vdW": 2.14}}, "directions": "That barrier is for travel in all three dimensions.", "agreement": "r²SCAN, PBEsol, RPBE and optB86b-vdW put the migration barrier from 3.09 to 3.50 eV, a spread of 12% of r²SCAN's value."}, "rates": {"about": "Each is log₁₀ of a rate in s⁻¹, as ν exp(−E/kT) with that functional's energy. ν is 4.2 THz, the frequency in a sine-shaped well of the limiting hop's r²SCAN height, length and mass. That leaves out the entropy and the number of equivalent hops, which can add two or more decades, and an error of 0.1 eV is 0.75 decades at 400 °C.", "one pair's passages over the highest saddle": {"100 °C": {"r²SCAN": -34.7, "PBEsol": -34.0, "RPBE": -29.2, "optB86b-vdW": -31.5}, "400 °C": {"r²SCAN": -13.6, "PBEsol": -13.2, "RPBE": -10.5, "optB86b-vdW": -11.8}, "800 °C": {"r²SCAN": -3.8, "PBEsol": -3.6, "RPBE": -1.9, "optB86b-vdW": -2.7}}}, "the lowest form, in r²SCAN": {"form": "The guest is on a site of Rh, 0.03 Å from its centre. Empty site: Rh (4.2 Å from the guest).", "guest's nearest atoms' distances, Å": {"Al": [2.64, 2.64, 2.64, 2.64, 2.66, 2.66, 2.66, 2.66], "Rh": [2.96, 2.97, 2.97, 2.97, 3.0, 3.0]}, "guest's Bader charge, e": -1.06, "guest's Bader volume, Å³": 18.7, "guest's moment, μB": 0.0, "relaxation volume, Å³": 0.8, "atoms around the guest (x y z from it, Å)": "Al 1.51 -1.52 -1.54; Al 1.51 1.52 -1.54; Al -1.54 -1.52 1.51; Al -1.54 1.52 1.51; Al 1.58 1.44 1.58; Al 1.58 -1.44 1.58; Al -1.55 -1.52 -1.55; Al -1.55 1.52 -1.55; Rh -0.06 0.00 2.96; Rh 2.96 0.00 -0.06; Rh -0.02 -2.97 -0.02; Rh -0.02 2.97 -0.02; Rh -0.02 0.00 -3.00; Rh -3.00 0.00 -0.02"}, "the highest saddle, in r²SCAN": {"on a hop in which": "an atom of Rh moves 3.05 Å", "that atom's nearest atoms' distances, Å": {"Al": [2.31, 2.32, 2.33, 2.34]}, "guest's nearest atoms' distances, Å": {"Al": [2.62, 2.62, 2.65, 2.65, 2.66, 2.66, 2.66, 2.66], "Rh": [2.95, 2.96, 3.01, 3.01, 3.01, 3.25]}, "guest's Bader charge, e": -1.14, "guest's Bader volume, Å³": 19.6, "guest's moment, μB": 0.0, "relaxation volume, Å³": 7.7, "atoms around the guest (x y z from it, Å)": "Al 1.54 1.50 -1.51; Al 1.54 -1.50 -1.51; Al 1.34 1.71 1.52; Al 1.33 -1.71 1.52; Al -1.56 1.51 -1.53; Al -1.56 -1.52 -1.53; Al -1.57 1.53 1.51; Al -1.57 -1.53 1.51; Rh -0.01 0.00 -2.95; Rh -0.03 0.00 2.96; Rh -3.01 0.00 -0.01; Rh -0.06 3.01 -0.04; Rh -0.06 -3.01 -0.04; Rh 2.90 -0.01 1.47"}, "path": {"about": "Energies here are r²SCAN's with the quicker settings, over form A, which is the lowest with the final ones. These hops can be repeated without end, and each round advances the guest by 2.11 Å along [1 0 -1] on average.", "forms": {"A": {"energy, eV": 0.0, "form": "The guest is on a site of Rh, 0.03 Å from its centre. Empty site: Rh (4.2 Å from the guest)."}, "B": {"energy, eV": 0.03, "form": "The guest is on a site of Rh, 0.02 Å from its centre. Empty site: Rh (3.0 Å from the guest)."}}, "hops": [{"from": "A", "to": "B", "in which": "an atom of Rh moves 3.05 Å", "top, eV": 3.46}, {"from": "B", "to": "B", "in which": "the guest moves 3.03 Å", "top, eV": 2.27}, {"from": "B", "to": "A", "in which": "an atom of Rh moves 3.05 Å", "top, eV": 3.46}]}, "notes_on_the_results": {"doubts": ["A host atom's hop limits the path, and atoms can take wrong sites well under its top. Cycles with two host atoms on wrong sites weren't tried, so the barrier is an upper bound."]}, "run_times": ["r²SCAN relaxation of the perfect supercell, in our DFT code (108 atoms): 87 s on 16 vCPUs (AMD EPYC).", "r²SCAN single points at the full cutoff, on the fine mesh with a search for lower electronic states, and on the coarse mesh, in our DFT code, 8 runs (107 to 108 atoms): 42 to 65 s each on one H100.", "single points in PBEsol, RPBE, optB86b-vdW, in our DFT code, 4 runs (107 to 108 atoms): 11 to 37 s each on one H100.", "relaxations of a reference crystal or molecule in each functional, in our DFT code, 8 runs (1 to 2 atoms): 5 to 16 s each on 8 vCPUs (AMD EPYC, Intel Xeon).", "a search for forms and paths with the learned potential PET-OMat-S 1.0, which only proposes structures (107 atoms): 404 s on 8 vCPUs (AMD EPYC).", "a stretch of the search for the lowest path, which is many r²SCAN relaxations and elastic bands, in our DFT code (107 atoms): 77 s on one H100.", "a search for single sites' forms with the learned potential PET-OMat-S 1.0, which only proposes structures, 2 runs (107 to 108 atoms): 42 to 233 s each on 4 vCPUs (AMD EPYC, Intel Xeon).", "r²SCAN relaxations of one site, in our DFT code, 2 runs (107 to 108 atoms): 32 to 48 s each on 8 vCPUs (AMD EPYC, AMD EPYC 9755)."]}